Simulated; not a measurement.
{"formula": "MgCo2V2O8", "space_group": "Pm", "property": "relaxed structure and formation energy", "method": {"name": "r²SCAN+U (U = 2.3 eV on Co and 1 eV on V)", "program": "dft", "known_error": "On oxides and halides with a U in our tests, it missed measured formation enthalpies by 0.03 eV per atom and volumes by 1% on average. Its competing phases and elements may have used any of our builds. Put on one zero, their energies agreed within 0.13 meV per atom in nine of ten, but about one magnetic run in fifty ended in another state."}, "notes": ["A learned potential took the relaxation's first steps, and DFT finished it. No distortion of lower symmetry was looked for, except any that an order of spins or orbitals brings, so the crystal may be unstable against one.", "The hull is built from a list of measured and predicted phases of these elements, in the same method. Most of those were relaxed by a learned potential and then loosely by DFT, which in a few left the potential's cell as it was.", "The energies of the metals with a U, and of O₂, F₂ and Cl₂, each have a shift that is fitted to measured formation enthalpies.", "A label such as V1 counts that element's sites, in the structure's order.", "The crystal's structure is within 0.1 Å of space group Amm2.", "The formation energy is relative to hcp Mg, Co's fitted energy, V's fitted energy and O₂'s fitted energy.", "In our tests on oxides, the gap in r²SCAN with a U missed measured ones by 0.5 eV on average, and was about as often too wide as too narrow.", "r²SCAN+U can choose the wrong magnetic order, or give one to a crystal that really has none.", "With a U, an order of the d orbitals can distort a crystal far more than it really does."], "caution": "Some of these results are doubtful; see the notes after them.", "values": {"formation_energy_eV_per_atom": -2.12, "energy_above_hull_meV_per_atom": 84, "band_gap_eV": 2.72, "gap_is_direct": false, "least_direct_gap_eV": 2.81, "density_g_per_cm3": 4.02, "volume_Å3_per_atom": 11.81, "magnetic_order": "ferromagnetic", "kind_of_order_is_decided_in_this_method": false, "net_moment_μB_per_formula_unit": 6.0, "dimensions_of_bonding": 3, "is_polar": true, "nearest_neighbours_Å": {"V–O": 1.65, "Mg–O": 1.94, "Co–O": 2.02}, "neighbours": {"Mg": "4 O (2 at 1.94, 1 at 2.07 and 1 at 2.08 Å) [MgO₄, with angles of 83, 109 and 129°]", "Co": "6 O at 2.02 to 2.18 Å [CoO₆ octahedron, angles 83 to 96°]", "V1 and V2": "4 O at 1.65 to 1.79 Å [VO₄ tetrahedron, angles 100 to 113°]", "O1 and O2": "1 V at 1.79 Å, 1 Mg at 2.07 to 2.08 Å and 2 Co at 2.18 Å", "O3 and O4": "1 V at 1.71 to 1.72 Å and 2 Co at 2.10 to 2.11 Å", "O5": "1 V at 1.73 Å, 1 Mg at 1.94 Å and 1 Co at 2.09 Å", "O6": "1 V at 1.65 Å and 1 Co at 2.02 Å (V–O–Co 135°)"}, "shortest_distances_of_other_pairs_Å": {"Mg–V": 2.71, "Co–Co": 3.07, "Mg–Co": 3.35, "Co–V": 3.4}, "lowest_mixture_of_other_formulas": [{"formula": "Co3V2O8", "space_group": "Cmce", "share_of_atoms": 0.5, "formation_energy_eV_per_atom": -1.917, "structure_is_from": "the Materials Project"}, {"formula": "Mg2CoV2O8", "space_group": "Cmce", "share_of_atoms": 0.5, "formation_energy_eV_per_atom": -2.491, "structure_is_from": "the Materials Project"}], "energy_above_that_mixture_meV_per_atom": 84}, "structure": {"cell": {"a": 5.134, "b": 6.327, "c": 5.16, "beta": 113.72}, "sites": [["Mg", "1a", 0, 0, 0], ["Co", "2c", 0.3364, 0.2573, 0.6582], ["V", "1a", 0.6822, 0, 0.3121], ["V", "1b", 0.982, 0.5, 0.0154], ["O", "1a", 0.0602, 0, 0.4213], ["O", "1a", 0.5731, 0, 0.9353], ["O", "1b", 0.1164, 0.5, 0.3783], ["O", "1b", 0.6186, 0.5, 0.8842], ["O", "2c", 0.0953, 0.2756, 0.9002], ["O", "2c", 0.566, 0.2089, 0.4245]], "relaxed_in": "r²SCAN+U (U = 2.3 eV on Co and 1 eV on V)", "before_relaxation": {"source": "a calculated one from the Materials Project", "space_group": "Amm2", "cell": {"a": 6.384, "b": 5.705, "c": 8.764}, "sites": [["Mg", "2a", 0, 0, 0], ["Co", "4c", 0.2582, 0, 0.3425], ["V", "2a", 0, 0, 0.6863], ["V", "2b", 0.5, 0, 0.9848], ["O", "4c", 0.2104, 0, 0.5708], ["O", "4c", 0.2746, 0, 0.0999], ["O", "4d", 0, 0.2434, 0.8216], ["O", "4e", 0.5, 0.2492, 0.8681]]}}, "notes_on_the_results": {"notes": ["The crystal's relaxation began in space group Amm2 with 13 atoms in the primitive cell, and didn't keep that symmetry.", "Through its 4 O, Mg shares an edge with 1 V, and corners with 6 Co and 2 V. Through its 6 O, Co shares edges with 2 Co, and corners with 3 Mg and 6 V. Through its 4 O, V1 shares an edge with 1 Mg, and corners with 6 Co. Through its 4 O, V2 shares corners with 2 Mg and 6 Co.", "Another structure of this formula, one from the Materials Project in space group C2/m, lies 65 meV per atom below the crystal. That structure has a formation energy of −2.185 eV per atom and 11.0 Å³ per atom, and is listed with 13 atoms in its primitive cell. On its own mesh of k-points, that structure's gap is 2.6 eV in r²SCAN+U (a full calculation may find another magnetic order, and a gap that differs by about 1 eV).", "The magnetic order is undecided, since the lowest states are too close to rank with confidence.", "The gap depends on the order: in r²SCAN+U and on the same k-points, another state, with opposed spins and no net moment, has a gap that is 0.06 eV wider.", "Occupations of the d shells' natural orbitals, out of 1 for each spin, with U = 2.3 eV on Co and 1 eV on V: Co, majority 1.00 × 2, 0.99 × 2, 0.98 and minority 0.99 × 2, 0.12, 0.10, 0.04; V1, majority 0.39, 0.35 × 2, 0.31, 0.29 and minority 0.38, 0.33, 0.32, 0.30, 0.29; V2, majority 0.36 × 2, 0.34, 0.31, 0.30 and minority 0.35, 0.33 × 2, 0.28, 0.26.", "The electrons with a U may settle in several states, and this is the lowest that a search found in this cell. The orbitals with a U have less symmetry than the starting structure, and the atoms were free to follow.", "The band gap runs from the top of the valence bands at the zone-boundary point k = (0.5, 0, 0) in the minority spin to the bottom of the conduction bands at Γ in the other. The least direct gap within one spin lies at the zone-boundary point k = (0, 0, 0.5). Here k is in the reciprocal axes of the conventional cell."]}, "run_times": {"relaxation_and_ground_state": ["The learned potential PET-OMat, first guess at the structure, which DFT may not use (13 atoms): 9 s on 4 vCPUs (Intel Xeon).", "r²SCAN+U single point, 26 runs: from 10 s (13 atoms, 60 k-points, light settings) to 39 s (26 atoms, 30 k-points, spin-polarised, light settings) on 4 vCPUs (AMD EPYC), summing to 11 min.", "r²SCAN+U single point, 6 runs (spin-polarised): from 14 s (26 atoms, 36 k-points, light settings) to 34 s (52 atoms, 18 k-points, light settings) on 16 vCPUs (AMD EPYC), summing to 2.2 min.", "r²SCAN+U search for the lowest filling of the orbitals, 3 runs (13 atoms, spin-polarised, light settings): from 21 s (20 k-points) to 3.2 min (3×3×3 k-mesh) on 4 vCPUs (AMD EPYC), summing to 5.2 min.", "r²SCAN+U relaxation, 7 runs (spin-polarised): from 12 s (13 atoms, 60 k-points, 3 steps) to 91 s (26 atoms, 160 k-points, 5 steps) on 16 vCPUs (AMD EPYC), summing to 4.6 min.", "r²SCAN+U single point with band energies, 2 runs (13 atoms, 320 k-points, spin-polarised): 24 s (bands at 147 k-points) and 28 s (bands at 40 k-points) on 16 vCPUs (AMD EPYC).", "Together these used 3.2 vCPU-hours."]}}